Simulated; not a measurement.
{"material": "amorphous SiO₂/largely crystalline HfO₂ with an oxide layer of 50% In and 50% Li, at 3.6×10¹⁴ cations/cm²", "family": "thinner and thicker dipole layers between amorphous silica and largely crystalline hafnia", "design": {"dopant": "Li", "codopant": "In", "share": 50, "cations": 4}, "added_cations_1e14_per_cm2": {"In": 1.81, "Li": 1.81}, "method": "Learned potentials made this structure. NEP89 quenched the two films, and PET-MAD relaxed them, and then, with every mass set to 25 u, melted the middle of the stack at 5000 K, held it at 3200 K for 4.5 ps, cooled it to 1400 K in 9 ps and then to 100 K, and relaxed it. r²SCAN at 500 eV (PAW, Γ point, dipole correction) then relaxed it for up to 12 steps, towards 0.12 eV/Å. Atoms tagged 0 stayed where the potentials put them, and those tagged 2 moved as one body. The undoped stacks' and crystalline oxides' values were calculated beforehand in the DFT code, with the same PAW files. A threshold shift is the vacuum step of a blank, which is the same stack with a layer of HfO₂, less this stack's. The blank's layer has as many cations as this one. What HSE06 adds to the blank is taken from a blank with eight. No cell was tested for whether bonds still join the silica to the hafnia.", "check_against_measurements": "At this dose the method failed its check. With La, Al and Y, mean shifts from the blank were 0.165 V off, where predicting no shift gives 0.166, though the three came out in the measured order. From the stack with no layer, which wasn't the check's zero, they were 0.05 V off. The measured values were interpolated or scaled from other doses, and the other elements and quantities are unchecked at this one. No measured shift was compared for In. No measured shift was compared for Li.", "limits": "There is no silicon channel, gate metal or fixed charge, and the layer was put at the interface by hand. The potentials have no explicit long-range electrostatics. PET-MAD's energies favour large dipoles more than r²SCAN's do, so it probably exaggerates differences between layers. The slab's free faces can set its gap. The melt's height is fixed by an assumed volume for each oxide, which the added thickness mostly repeats.", "note": "This is one small glass. Its step scatters from glass to glass by 0.6 to 1.2 V, depending on the layer, so only the mean of many is a prediction. A state's shares are as the DFT code divides it among the atoms, and another division would give other shares.", "zero_of_the_shifts": "The blank only adds HfO₂ to HfO₂, which should shift nothing, yet its vacuum step lies 0.21 ± 0.05 V from that of the stack with no layer, for an unknown cause. So the zero of these shifts is unsure by about that much, and those from the blank were mostly more negative than the measured ones.", "threshold_shift_of_all_cells_V": {"mean": -0.477, "standard_error": 0.083, "cells": 128, "mean_from_the_stack_with_no_layer": -0.264}, "r2SCAN": {"vacuum_step_hafnia_less_silica_eV": -2.581, "slab_gap_eV": 1.585, "highest_filled_state_shares": {"Si": 0.04, "O": 0.93, "Hf": 0.0, "Li": 0.03, "In": 0.0}, "lowest_empty_state_shares": {"Si": 0.0, "O": 0.5, "Hf": 0.2, "Li": 0.0, "In": 0.29}, "threshold_shift_V": 1.224, "largest_force_left_eV_per_angstrom": 0.588, "dopants": {"In": {"effective_coordination_number": 4.21, "oxygen_bond_angstrom": 2.127, "share_of_its_oxygens_on_Si": 0.4, "share_of_its_oxygens_on_Hf": 0.8}, "Li": {"effective_coordination_number": 1.62, "oxygen_bond_angstrom": 1.835, "share_of_its_oxygens_on_Si": 0.33, "share_of_its_oxygens_on_Hf": 0.67}}, "Si_O_Si_bridges": 40, "oxygens_on_one_Si": 16, "O_O_bonds": 0}, "structure_from_the_learned_potentials": {"cell_angstrom": [10.5, 10.5, 28.0], "elements": "Si Si O O O O Si Si O Si Si Si O O Si O O O O O Si Si Si O Si Si O O Si Si O Si O O O O O Si Si O O O O O O O O O O O Si O Si O O O Si O O O Si O O O O O O O O Si Si O O O O O O O O Hf Hf O Hf Hf O O Hf O O Hf Hf O O O Hf O O O O O O O Hf O O Hf Hf Hf Hf O O Hf Hf O O O Hf Hf O O O O O O Hf O O Hf Hf O O O O Hf O O Hf O O O Hf O Hf O Li O O Li O O In In", "tags": "01010001011101111101010101100000111011110001101110110101101000011001101012222211222222211221121212121111111222211221222111212212121221111122111111111111", "positions_angstrom": [[0.085, 1.847, 6.529], [1.417, 8.575, 9.638], [5.733, 1.923, 9.191], [1.766, 2.563, 11.978], [9.48, 2.924, 5.897], [9.494, 8.159, 6.468], [8.336, 3.964, 6.524], [7.669, 0.736, 13.472], [6.788, 7.422, 6.239], [1.064, 2.772, 13.455], [3.371, 2.985, 11.636], [2.525, 3.074, 15.926], [6.843, 3.628, 5.95], [1.643, 7.647, 13.025], [5.389, 7.847, 11.334], [2.268, 3.298, 14.371], [8.978, 6.307, 10.492], [10.075, 0.34, 11.579], [8.656, 5.58, 6.42], [4.102, 3.223, 16.172], [0.212, 9.227, 6.82], [9.554, 4.97, 11.131], [4.4, 2.756, 8.796], [8.449, 4.418, 12.203], [8.275, 7.118, 6.9], [8.177, 7.648, 10.076], [2.294, 9.713, 10.386], [4.267, 8.167, 5.457], [3.259, 9.254, 6.208], [3.869, 7.798, 8.576], [1.657, 8.867, 6.096], [5.261, 3.991, 6.211], [6.431, 5.139, 16.755], [7.492, 0.459, 11.849], [8.311, 2.185, 13.668], [4.216, 2.88, 5.586], [4.76, 6.708, 12.272], [6.772, 5.437, 15.157], [4.38, 5.526, 13.321], [3.494, 3.273, 10.071], [1.594, 2.156, 5.98], [10.28, 0.24, 6.333], [2.362, 7.375, 9.004], [4.774, 7.924, 9.872], [7.109, 6.974, 14.77], [8.092, 7.309, 8.521], [8.597, 1.44, 9.691], [0.608, 1.262, 13.832], [3.745, 4.325, 12.444], [3.715, 9.208, 7.778], [8.736, 3.723, 13.63], [8.548, 9.236, 10.127], [5.203, 6.975, 6.136], [3.463, 6.248, 14.446], [8.313, 3.641, 8.105], [6.218, 0.738, 14.156], [8.743, 0.223, 10.752], [0.012, 2.103, 8.13], [0.431, 7.955, 10.777], [4.516, 6.73, 7.576], [3.172, 1.799, 6.256], [5.078, 5.465, 5.511], [3.427, 1.845, 7.868], [0.431, 5.52, 11.831], [9.899, 3.757, 10.132], [3.462, 0.288, 5.7], [4.916, 3.97, 7.823], [4.609, 9.077, 14.876], [4.16, 1.635, 12.118], [9.313, 2.744, 8.998], [0.403, 7.12, 12.174], [0.502, 9.185, 8.438], [5.642, 4.905, 14.128], [4.494, 4.319, 20.73], [2.018, 2.564, 22.488], [4.827, 6.069, 22.542], [10.077, 2.562, 22.542], [2.018, 6.066, 22.488], [3.966, 0.695, 17.134], [7.126, 8.071, 18.336], [3.384, 9.566, 21.015], [7.267, 9.567, 22.486], [5.972, 7.815, 22.116], [0.72, 4.311, 22.117], [4.494, 0.817, 20.731], [1.966, 7.816, 20.529], [0.719, 7.812, 22.116], [0.152, 8.762, 15.478], [0.634, 2.265, 18.653], [0.723, 0.812, 22.118], [8.635, 9.565, 21.014], [6.94, 7.546, 11.111], [3.548, 5.753, 18.853], [9.747, 0.813, 20.73], [0.787, 4.318, 18.492], [7.217, 7.812, 20.529], [3.291, 2.672, 18.895], [2.018, 9.564, 22.488], [0.726, 10.208, 17.705], [7.268, 6.067, 22.489], [8.104, 4.53, 14.867], [8.858, 9.495, 18.894], [2.779, 8.089, 14.569], [1.946, 4.23, 16.924], [8.073, 6.21, 18.937], [8.722, 8.146, 14.681], [7.694, 4.356, 18.275], [3.383, 6.068, 21.015], [5.969, 0.815, 22.117], [4.826, 9.565, 22.542], [7.264, 2.564, 22.486], [4.577, 0.05, 13.334], [4.756, 9.474, 16.86], [10.077, 6.063, 22.54], [1.967, 4.315, 20.532], [5.161, 7.716, 17.891], [8.634, 2.562, 21.016], [8.634, 6.063, 21.014], [4.824, 2.568, 22.543], [6.489, 9.914, 17.72], [6.017, 3.15, 18.421], [9.58, 7.427, 13.084], [9.744, 4.311, 20.731], [8.568, 10.062, 14.179], [3.384, 2.567, 21.014], [7.216, 0.814, 20.53], [1.775, 1.645, 16.306], [5.969, 4.316, 22.118], [4.421, 4.044, 17.92], [7.214, 4.316, 20.532], [1.013, 6.678, 18.236], [1.967, 0.817, 20.53], [9.745, 7.814, 20.728], [2.863, 7.556, 18.41], [9.292, 1.066, 16.452], [9.596, 4.442, 17.642], [2.377, 0.906, 18.295], [10.35, 3.75, 13.767], [4.495, 7.817, 20.728], [10.077, 9.562, 22.541], [9.56, 0.956, 18.382], [5.148, 9.303, 12.004], [0.304, 0.303, 15.557], [3.235, 9.526, 18.908], [5.915, 1.028, 10.658], [2.604, 10.051, 13.686], [2.769, 8.287, 16.577], [6.252, 1.204, 18.787], [8.457, 7.886, 16.781], [8.436, 2.482, 18.942], [10.288, 8.217, 17.671], [1.484, 0.107, 11.993]]}, "structure_after_r2SCAN": {"cell_angstrom": [10.5, 10.5, 28.0], "elements": "Si Si O O O O Si Si O Si Si Si O O Si O O O O O Si Si Si O Si Si O O Si Si O Si O O O O O Si Si O O O O O O O O O O O Si O Si O O O Si O O O Si O O O O O O O O Si Si O O O O O O O O Hf Hf O Hf Hf O O Hf O O Hf Hf O O O Hf O O O O O O O Hf O O Hf Hf Hf Hf O O Hf Hf O O O Hf Hf O O O O O O Hf O O Hf Hf O O O O Hf O O Hf O O O Hf O Hf O Li O O Li O O In In", "tags": "01010001011101111101010101100000111011110001101110110101101000011001101012222211222222211221121212121111111222211221222111212212121221111122111111111111", "positions_angstrom": [[0.085, 1.847, 6.529], [1.473, 8.622, 9.629], [5.733, 1.923, 9.191], [1.945, 3.01, 12.016], [9.48, 2.924, 5.897], [9.494, 8.159, 6.468], [8.336, 3.964, 6.524], [7.999, 0.743, 13.582], [6.788, 7.422, 6.239], [1.406, 2.972, 13.538], [3.563, 3.116, 11.662], [3.312, 3.078, 15.829], [6.843, 3.628, 5.95], [2.058, 7.482, 12.888], [5.503, 7.897, 11.272], [2.647, 3.457, 14.437], [9.096, 6.308, 10.509], [10.449, 0.442, 11.479], [8.656, 5.58, 6.42], [4.903, 3.206, 15.939], [0.212, 9.227, 6.82], [9.698, 4.972, 11.136], [4.4, 2.756, 8.796], [8.709, 4.416, 12.321], [8.275, 7.118, 6.9], [8.298, 7.64, 10.071], [2.42, 9.743, 10.311], [4.267, 8.167, 5.457], [3.259, 9.254, 6.208], [3.869, 7.798, 8.576], [1.657, 8.867, 6.096], [5.261, 3.991, 6.211], [6.89, 5.25, 16.824], [7.869, 0.512, 11.961], [8.506, 2.246, 13.884], [4.216, 2.88, 5.586], [4.903, 6.862, 12.353], [7.209, 5.644, 15.242], [4.75, 5.591, 13.351], [3.591, 3.342, 10.09], [1.594, 2.156, 5.98], [10.28, 0.24, 6.333], [2.362, 7.375, 9.004], [4.778, 7.845, 9.874], [7.557, 7.232, 15.074], [8.092, 7.309, 8.521], [8.655, 1.394, 9.725], [1.104, 1.401, 13.783], [4.297, 4.296, 12.474], [3.715, 9.208, 7.778], [9.031, 3.762, 13.751], [8.736, 9.217, 10.233], [5.203, 6.975, 6.136], [3.761, 6.122, 14.516], [8.313, 3.641, 8.105], [6.502, 0.585, 14.212], [9.05, 0.208, 10.808], [0.012, 2.103, 8.13], [0.564, 7.995, 10.816], [4.516, 6.73, 7.576], [3.172, 1.799, 6.256], [5.078, 5.465, 5.511], [3.427, 1.845, 7.868], [0.609, 5.504, 11.761], [9.91, 3.737, 10.133], [3.462, 0.288, 5.7], [4.916, 3.97, 7.823], [4.971, 8.888, 14.505], [4.002, 1.594, 12.168], [9.313, 2.744, 8.998], [0.696, 7.086, 12.151], [0.502, 9.185, 8.438], [6.128, 5.222, 14.125], [5.358, 4.253, 20.636], [2.882, 2.498, 22.394], [5.69, 6.003, 22.448], [10.94, 2.496, 22.449], [2.882, 6.0, 22.395], [4.978, 0.392, 17.065], [8.054, 8.026, 18.174], [4.248, 9.5, 20.921], [8.13, 9.501, 22.393], [6.836, 7.749, 22.023], [1.584, 4.245, 22.024], [5.358, 0.751, 20.637], [2.83, 7.75, 20.436], [1.583, 7.746, 22.022], [0.976, 8.701, 15.347], [1.532, 2.206, 18.551], [1.586, 0.746, 22.024], [9.498, 9.499, 20.921], [7.034, 7.526, 11.062], [4.497, 5.707, 18.756], [10.61, 0.747, 20.636], [1.611, 4.294, 18.463], [8.081, 7.746, 20.436], [4.247, 2.542, 18.792], [2.882, 9.498, 22.394], [1.624, 10.15, 17.602], [8.132, 6.001, 22.396], [8.502, 4.687, 14.969], [9.67, 9.44, 18.785], [3.077, 7.993, 14.504], [2.877, 4.136, 16.985], [8.867, 6.123, 18.842], [9.305, 8.237, 14.787], [8.511, 4.284, 18.171], [4.247, 6.002, 20.921], [6.833, 0.749, 22.024], [5.69, 9.499, 22.448], [8.128, 2.498, 22.393], [4.851, 0.017, 13.249], [5.774, 9.318, 16.366], [10.941, 5.997, 22.446], [2.83, 4.249, 20.438], [5.978, 7.865, 17.79], [9.497, 2.496, 20.922], [9.498, 5.997, 20.921], [5.688, 2.502, 22.449], [7.617, 9.652, 17.04], [6.866, 3.084, 18.223], [9.964, 7.4, 13.196], [10.608, 4.245, 20.637], [8.942, 10.08, 14.219], [4.248, 2.501, 20.921], [8.08, 0.748, 20.437], [2.78, 1.55, 16.187], [6.833, 4.25, 22.025], [5.257, 4.029, 17.728], [8.078, 4.25, 20.438], [1.948, 6.566, 18.195], [2.83, 0.751, 20.436], [10.609, 7.748, 20.634], [3.851, 7.552, 18.293], [10.289, 1.013, 16.309], [10.437, 4.374, 17.568], [3.345, 0.808, 18.19], [10.634, 3.816, 13.948], [5.359, 7.751, 20.634], [10.94, 9.496, 22.448], [10.48, 0.924, 18.235], [5.357, 9.429, 11.785], [1.336, 0.25, 15.423], [3.97, 9.476, 18.9], [6.685, 1.154, 10.258], [2.861, 10.05, 13.758], [3.529, 8.248, 16.502], [7.118, 1.225, 18.568], [9.466, 7.632, 16.757], [9.287, 2.407, 18.828], [11.282, 8.138, 17.572], [1.91, 0.355, 11.887]]}, "run_times": ["melt and quench of 2 cells with the learned potential PET-MAD, 64 runs (152 atoms): 3,425 to 6,943 s each on 4 vCPUs (AMD EPYC, Intel Xeon).", "r²SCAN relaxation, 128 runs (152 atoms): 103 to 882 s each on 16 vCPUs (AMD EPYC, Intel Xeon).", "HSE06 single point, 4 runs (152 atoms): 341 to 690 s each on 16 vCPUs (AMD EPYC, Intel Xeon)."]}